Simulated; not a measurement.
{"formula": "Mn2RhSe4", "space_group": "Cm", "property": "electric field gradients and quadrupole couplings", "method": {"name": "r²SCAN", "program": "dft", "known_error": "In our tests on 74 crystals, none a known magnet or with a U, 83 quadrupole couplings lay typically 10% from the measured ones, but small ones can be far off, and in four salts with nearly degenerate d orbitals Fe's Mössbauer splittings were mostly 1.6 to 3 times too large."}, "notes": ["The gradients are for atoms at rest. Vzz is the tensor's principal value of largest size. A coupling is the size of eQVzz/h, for the isotope's tabulated quadrupole moment Q (Stone, IAEA, INDC(NDS)-0833, 2021). A site's number counts its element's sites in the structure's order.", "The gradients are those of the magnetic state, whose order, uneven filling of the orbitals or slight distortion can give a site a gradient or an asymmetry that the structure's symmetry forbids. Where it makes a site's atoms differ, the largest is given. An NQR line leaves out the hyperfine field of that order, which would split it.", "The remaining notes are on the crystal's structure and ground state.", "Without a U, r²SCAN can turn an insulating sulfide or selenide with moments into a metal, as r²SCAN did GaV₄S₈ in our tests, though most such metals had no gap in HSE06 either.", "r²SCAN can give a metal moments that are too large, or that the real one lacks, and can choose the wrong order."], "caution": "Some of these results are doubtful; see the notes after them.", "structure": {"cell": {"a": 13.415, "b": 3.702, "c": 6.446, "beta": 118.46}, "sites": [["Mn", "2a", 0, 0, 0], ["Mn", "2a", 0.2555, 0, 0.2825], ["Rh", "2a", 0.5129, 0, 0.5495], ["Se", "2a", 0.1311, 0, 0.8099], ["Se", "2a", 0.3842, 0, 0.731], ["Se", "2a", 0.6193, 0, 0.3087], ["Se", "2a", 0.894, 0, 0.2593]], "relaxed_in": "r²SCAN", "starting_structure": "a calculated one from the Open Quantum Materials Database"}, "values": {"sites": {"Mn1": {"Vzz_1e21_V_per_m2": 1.01, "asymmetry": 0.93, "Vzz_axis": "towards a neighbouring Se", "isotope": "55Mn", "quadrupole_coupling_size_MHz": 8.05, "highest_NQR_line_MHz": 2.15}, "Mn2": {"Vzz_1e21_V_per_m2": -1.45, "asymmetry": 0.86, "Vzz_axis": "at 34° to its shortest bond (to Se)", "isotope": "55Mn", "quadrupole_coupling_size_MHz": 11.6, "highest_NQR_line_MHz": 3.13}, "Rh": {"Vzz_1e21_V_per_m2": 2.22, "asymmetry": 0.49}, "Se1": {"Vzz_1e21_V_per_m2": -16.0, "asymmetry": 0.07}, "Se2": {"Vzz_1e21_V_per_m2": 11.1, "asymmetry": 0.92}, "Se3": {"Vzz_1e21_V_per_m2": -5.96, "asymmetry": 0.56}, "Se4": {"Vzz_1e21_V_per_m2": -8.62, "asymmetry": 0.55}}}, "ground_state": {"method": "r²SCAN", "program": "dft", "energy_above_hull_meV_per_atom": 67, "magnetic_order": "antiferromagnetic"}, "notes_on_the_results": {"notes": ["At Mn1, a coarser mesh of k-points changes the gradient by 7%.", "By Löwdin's projections, Mn1's d orbitals hold 5.41 electrons, and dxy + dx²−y² − (dxz + dyz)/2 − dz² is +0.06, with z along the axis of Vzz; Mn2's d orbitals hold 5.41 electrons, and dxy + dx²−y² − (dxz + dyz)/2 − dz² is −0.04, with z along the axis of Vzz. These counts move charge from anions to cations, so they compare only between sites with like neighbours, and to about 0.03 electron. A positive imbalance makes Vzz more positive, but uneven p orbitals, which aren't counted, often outweigh it.", "At Rh, Se1, Se2, Se3 and Se4, a coarser mesh of k-points may change the gradient by up to a quarter, or by 0.04 × 10²¹ V/m² where it is small.", "Where the asymmetry is near 1, Vzz's sign and axis say little.", "The remaining notes are on the crystal's structure and ground state.", "In its magnetic order, a distortion strains the crystal by up to 0.5% and shifts atoms by up to 0.03 Å, which is averaged out in the structure that is given."]}, "run_times": {"this_property": ["r²SCAN single point with electric field gradients, 2 runs (14 atoms, spin-polarised): 1.8 min (7×7×7 k-mesh) and 3.8 min (9×9×9 k-mesh) on 16 vCPUs (AMD EPYC).", "r²SCAN single point (14 atoms, 7×7×7 k-mesh, spin-polarised): 2.5 min on 16 vCPUs (AMD EPYC).", "Together these used 2.2 vCPU-hours."]}}